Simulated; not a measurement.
{"formula": "HfFeNiAl", "space_group": "F-43m", "property": "altermagnetism and spin splitting", "method": {"name": "r²SCAN", "program": "dft", "known_error": "Its classing of a given order agreed with a second analysis for all 137 antiferromagnets in our tests, so it is as sure as the calculated order and structure."}, "notes": ["The values leave out spin–orbit coupling.", "The remaining notes are on the crystal's structure and ground state.", "r²SCAN puts the magnetic metals Cr, Fe and Co too low in energy beside many of their compounds, so one that has been made can seem unstable, most of all where that element is among its competing phases.", "r²SCAN can give a metal moments that are too large, or that the real one lacks, and can choose the wrong order."], "structure": {"cell": {"a": 6.053}, "sites": [["Hf", "4a", 0, 0, 0], ["Fe", "4c", 0.25, 0.25, 0.25], ["Ni", "4d", 0.75, 0.75, 0.75], ["Al", "4b", 0.5, 0.5, 0.5]], "relaxed_in": "r²SCAN", "starting_structure": "a calculated one from the Open Quantum Materials Database"}, "values": {"is_altermagnet": false, "largest_spin_moment_within_a_sphere_μB": 1.56}, "ground_state": {"method": "r²SCAN", "program": "dft", "energy_above_hull_meV_per_atom": 88, "magnetic_order": "antiferromagnetic"}, "notes_on_the_results": {"notes": ["In the calculated order, spins are opposed in 2/3 of the Fe–Fe pairs at 4.28 Å and in none at 6.05 Å. The real crystal's pattern can be another.", "It isn't an altermagnet, since a translation takes one spin's atoms to the other's, which makes the two spins' bands the same at every k-point. None of the orders that were searched is one."]}}